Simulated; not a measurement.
{"property": "XPS core-level shifts at a defect", "host": "wurtzite AlN", "formula": "AlN", "space_group": "P6_3mc", "defect": "an interstitial O", "symbol": "O_i(0)", "charge": 0, "series": ["Core-level shifts of O in wurtzite AlN", "Core-level shifts of the host's atoms around an interstitial guest in wurtzite AlN"], "method": "Every value is calculated by DFT, and not measured, in the plane-wave PAW program VASP 6.6.1. The cell has 160 sites, on a lattice from r²SCAN in our DFT code, with one mean-value k-point, a cutoff of 410 eV and the PAW files Al_GW, N and O. The start is the lowest state of this charge in an earlier search of many sites, shapes and spins, in r²SCAN and HSE06. Its relaxation is in the meta-GGA r²SCAN, as a closed shell. That state's bonds, charges and core levels are used to choose at most three atoms, within 5.5 Å of the defect. On that structure, r²SCAN, the screened hybrid HSE06 and the GGA PBEsol give each one's binding energy as the difference of two total energies (ΔSCF), without and with a whole core hole. Its electron leaves the cell, the valence electrons relax, and the atoms and the other core electrons are held. The hole has no spin, and there is no spin–orbit coupling. Such an energy holds a constant of the PAW file, so only its shift is given, from a reference in the same supercell. Our own code aligns each cell with the perfect one by its far atoms' core levels, and takes out the potential of a charged defect's images, as Kumagai and Oba's point charges (Phys. Rev. B 89, 195205) in the crystal's calculated static permittivity. Bader charges are from critic2, with the smooth valence density summed in the whole density's basins, so they can differ from all-electron ones. The warm-ups start from neutral atoms' density, which in a charged cell draws a harmless warning from VASP's mixer (BRMIX).", "definitions": "A positive shift is to a higher binding energy. It's that between two peaks of one sample, with one Fermi level, in the limit of few defects. A defect that moves the Fermi level also moves all the peaks together, which isn't counted. A charged defect's own potential is counted, with no screening by free carriers or by a nearby defect of the other sign. The initial-state part is from the Kohn–Sham core level in the ground state, and the screening part is the rest, which is negative where the electrons screen the hole better than at the reference. The final state is the one that an SCF with a closed shell reached, and there are no satellites, widths or intensities. Few atoms lie beside a dilute defect, so a shift doesn't show that its peak could be seen. A small v is a vacancy.", "lab_check": "This method missed its lab check, whose mark was a mean miss of 25%. On 36 shifts of a host's atom with one or two known bonds changed, r²SCAN's mean miss was 0.63 eV, or 56% of the measured shifts' mean size (59% in HSE06 and 52% in PBEsol). Of the 34 that were measured at 0.3 eV or more, it gave 33 the right sign and 1 almost no shift, but it gave the smaller shift of Si–H in silicon the wrong sign. All are lines of O, C, Si, Ge or As, so no metal's line was checked, and none was measured at a lone defect in a bulk crystal. They are of the same bond at a surface, at an interface or in a film, where its strain, screening and charge differ. Our shift was too large in 13 of the 14 where our defect was charged (mostly O–H), and too small in 15 of the 22 where it was neutral. On 6 shifts between two forms of a guest, mostly in heavily doped or implanted samples, r²SCAN's mean miss was 2.55 eV (89%), with every sign right. Most of that miss is from two shifts in SiO₂ between forms of opposite charge, which it made about 2.5 times too large.", "known_error": "In our tests in r²SCAN, a cell about twice as large moved 35 shifts at 16 charged defects by a mean 0.02 eV (1.5% of their mean size) and at most 0.08, and 12 shifts at 6 neutral ones by a mean 0.04 eV (6%) and at most 0.15, at a deep defect in silicon. A cutoff of 600 eV with harder PAW files for the light elements moved 20 shifts by a mean 0.01 eV (0.7%). Like atoms' core levels in the perfect cells differ by up to 0.04 eV, and mostly by under 0.01, so a shift of under 0.1 eV means little. Searching 47 defects again, with three times the random moves, found a state that was over 0.1 eV lower at 5 of their 154 stable charges (3%), all in oxides.", "notes": ["In our tests on a few gas molecules, the frozen core of this PAW file for Al put two Al 2p shifts a mean 0.15 eV (12%) off all-electron ΔSCF's in PySCF."], "lines": [{"line": "O 1s", "atom": "O1", "which": "the defect's own O", "neighbours_in_r²SCAN": "1 N at 1.47 Å and 2 Al at 1.73 to 1.83 Å", "Bader_charge_in_r²SCAN_e": -1.13, "against": "the line of O_N(+1) in the same crystal", "shift_eV": {"r²SCAN": -1.26, "HSE06": -1.19, "PBEsol": -1.09}, "agreement_between_methods": "The three methods agree on the sign. They span 0.17 eV, or 14% of their mean size.", "parts_in_r²SCAN_eV": {"initial_state": -1.36, "screening": 0.1}, "alignment_and_images_included_in_r²SCAN_eV": -0.38, "reference_sites_in_r²SCAN": [{"neighbours": "4 Al at 1.95 to 1.98 Å", "Bader_charge_e": -1.74}]}, {"line": "Al 2p", "atom": "Al3", "which": "the Al whose bonds the defect changes most, or one of several such, which is on or near a site of its own, 1.7 Å from the nearest part of the defect", "neighbours_in_r²SCAN": "1 O at 1.73 Å and 3 N at 1.86 to 1.88 Å", "Bader_charge_in_r²SCAN_e": 2.42, "against": "the line of Al in the perfect crystal", "shift_eV": {"r²SCAN": 0.06, "HSE06": 0.07, "PBEsol": 0.05}, "agreement_between_methods": "The three methods agree that it's within 0.1 eV of zero. They span 0.02 eV.", "parts_in_r²SCAN_eV": {"initial_state": 0.01, "screening": 0.05}, "alignment_and_images_included_in_r²SCAN_eV": 0.04, "reference_sites_in_r²SCAN": [{"neighbours": "4 N at 1.89 to 1.90 Å", "Bader_charge_e": 2.4}]}, {"line": "N 1s", "atom": "N2", "which": "the N whose bonds the defect changes most, or one of several such, which is on or near a site of its own, 1.5 Å from the nearest part of the defect", "neighbours_in_r²SCAN": "1 O at 1.47 Å and 3 Al at 1.84 to 2.00 Å", "Bader_charge_in_r²SCAN_e": -1.41, "against": "the line of N in the perfect crystal", "shift_eV": {"r²SCAN": 1.38, "HSE06": 1.45, "PBEsol": 1.34}, "agreement_between_methods": "The three methods agree on the sign. They span 0.11 eV, or 8% of their mean size.", "parts_in_r²SCAN_eV": {"initial_state": 1.22, "screening": 0.16}, "alignment_and_images_included_in_r²SCAN_eV": 0.04, "reference_sites_in_r²SCAN": [{"neighbours": "4 Al at 1.89 to 1.90 Å", "Bader_charge_e": -2.4}]}], "structure_in_r²SCAN": {"shape": "One O lies 0.94 Å from a 4-fold site of N, with 1 N at 1.47 Å and 2 Al at 1.73 to 1.83 Å. Of the host's other atoms, these have drawn apart: Al–N from 1.90 to 2.90 Å.", "largest_force_eV_per_Å": 0.03, "triplet_above_the_closed_shell_at_this_structure_and_k_point_eV": 5.2, "nearest_and_most_shifted_atoms": {"columns": "atom, x, y and z (Å from the defect's middle), Bader charge (e), and initial-state shift (eV; Al 2p, N 1s and O 1s) from its own site in the perfect crystal, or for one of the defect's own atoms from its reference", "rows": ["O1 0.000 0.000 0.000 -1.13 -1.36", "N2 0.671 -0.389 1.250 -1.41 +1.22", "Al3 0.474 -0.275 -1.644 +2.42 +0.01", "Al4 -1.058 0.611 1.357 +2.43 +0.17", "N5 -1.131 0.653 -1.963 -2.36 -0.41", "Al6 2.200 0.627 1.423 +2.40 -0.15", "Al7 0.559 -2.221 1.421 +2.40 -0.14", "N8 -2.598 -0.297 0.728 -2.38 -0.10", "N9 -1.044 2.400 0.733 -2.38 -0.10", "Al10 -1.037 2.368 -1.185 +2.40 -0.01", "Al11 -2.571 -0.287 -1.189 +2.40 -0.01", "N12 2.105 0.596 -1.844 -2.40 +0.02", "N13 0.536 -2.123 -1.846 -2.40 +0.02", "N14 2.080 2.364 0.726 -2.39 +0.14", "N15 -1.005 -2.987 0.723 -2.39 +0.15", "Al16 2.070 2.364 -1.180 +2.40 +0.07", "N17 -1.063 0.614 3.263 -2.40 -0.19", "Al18 0.520 -0.302 3.774 +2.41 +0.15", "Al19 -1.090 0.628 -3.800 +2.40 -0.19", "N20 0.525 -0.304 -4.241 -2.41 +0.35"]}, "references": {"O_N(+1)": "One O lies on a 4-fold site of N, with 4 Al at 1.95 to 1.98 Å."}, "primitive_cell_Å": ["3.1071 0.0000 0.0000", "-1.5536 2.6908 0.0000", "0.0000 0.0000 4.9789"], "supercell_matrix": [[-4, 0, 0], [1, -2, 2], [2, 5, 0]], "nearest_image_Å": 12.4}, "run_times": ["r²SCAN relaxation in VASP, with core levels and a triplet's single point, 2 runs (160 to 161 atoms): 479 to 496 s each on 16 vCPUs (AMD EPYC).", "r²SCAN relaxation of the perfect cell in VASP, with core levels (160 atoms): 205 s on 16 vCPUs (AMD EPYC).", "r²SCAN single point in VASP, and its Bader charges in critic2, 3 runs (160 to 161 atoms): 143 to 245 s each on 16 vCPUs (AMD EPYC).", "r²SCAN single points without a core hole and with each, in VASP, from a semilocal warm-up, 4 runs (160 to 161 atoms): 252 to 641 s each on 16 vCPUs (AMD EPYC, Intel Xeon).", "HSE06 single point without a core hole, in VASP, from a semilocal warm-up, 3 runs (160 to 161 atoms): 359 to 627 s each on 16 vCPUs (AMD EPYC, Intel Xeon).", "HSE06 single point with a core hole, in VASP, from a semilocal warm-up, 6 runs (160 to 161 atoms): 383 to 782 s each on 16 vCPUs (AMD EPYC).", "PBEsol single points without a core hole and with each, in VASP, from a semilocal warm-up, 4 runs (160 to 161 atoms): 89 to 346 s each on 16 vCPUs (AMD EPYC, Intel Xeon).", "PBEsol single point without a core hole, in VASP, from a semilocal warm-up (160 atoms): 59 s on 16 vCPUs (Intel Xeon)."]}